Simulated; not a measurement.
{"formula": "TmNi4Au", "space_group": "F-43m", "property": "plasma frequency and Fermi velocity", "method": {"name": "r²SCAN", "program": "Our DFT code and BoltzTraP2 26.3.1", "known_error": "In our tests on 28 metals, its plasma frequencies missed the measured ones by 13% in the median and were mostly too high, most of all in the magnets Fe and FeSn, at 1.7 and 2.6 times the measured."}, "notes": ["BoltzTraP2 interpolated the bands from 104 irreducible k-points. The sums over the Fermi surface are at 300 K, without spin–orbit coupling. The plasma frequency is Drude's, unscreened. All electrons are taken to have one mean free path λ, which isn't calculated. Correlations that make electrons heavier are left out.", "These are the figures of the magnetic order that is given, and can change much with that order.", "The remaining notes are on the crystal's structure and ground state.", "Tm is calculated as trivalent, with its 4f electrons held in the core, so their moment and levels are left out. Its PAW file is pslibrary's, regenerated with an added f projector that was set by agreement with VASP.", "The ground state's values with spin–orbit coupling are our DFT code's without it, plus the changes that VASP finds in r²SCAN, since our DFT code can't add it with our PAW files that hold 4f electrons in the core."], "caution": "The crystal's structure or ground state is in some doubt; see the notes after the results.", "structure": {"cell": {"a": 6.867}, "sites": [["Tm", "4a", 0, 0, 0], ["Ni", "16e", 0.6242, 0.6242, 0.6242], ["Au", "4c", 0.25, 0.25, 0.25]], "relaxed_in": "r²SCAN", "starting_structure": "a calculated one from the Materials Project"}, "values": {"plasma_frequency_eV": 3.17, "rms_fermi_velocity_1e5_m_per_s": 2.35, "resistivity_times_mean_free_path_1e-16_ohm_m2": 14.6, "spin_polarisation_of_current_percent": -5}, "ground_state": {"method": "r²SCAN", "program": "our DFT code", "energy_above_hull_meV_per_atom": 7, "magnetic_order_without_4f_moments": "ferromagnetic"}, "notes_on_the_results": {"notes": ["The mean plasma frequency is 2.18 eV for the majority spin and 2.30 eV for the minority spin, which add in squares. In these sums the two spins have 0.12 and 0.82 states per eV and atom, with root-mean-square velocities of 4.44 and 1.83 × 10⁵ m/s. With one relaxation time, the current's spin polarisation is 5%, in favour of the minority spin.", "The remaining notes are on the crystal's structure and ground state.", "DFT often gives a metal weak moments, outside its 4f shells, that the real one lacks, so this one's may not be real."]}, "run_times": {"this_property": ["Our DFT code, r²SCAN single point with band energies, 2 runs (6 atoms, 10×10×10 k-mesh, spin-polarised): 22 s (bands at 45 k-points) and 30 s (bands at 104 k-points) on 4 vCPUs (AMD EPYC).", "Our DFT code, r²SCAN single point with band energies (6 atoms, 10×10×10 k-mesh, bands at 320 k-points, spin-polarised): 20 s on 16 vCPUs (AMD EPYC).", "BoltzTraP2, band interpolation and Boltzmann transport, 2 runs (6 atoms): 10 s (13 bands, 45 irreducible k-points) and 10 s (14 bands, 104 irreducible k-points) on 4 vCPUs (AMD EPYC).", "Together these used 10 vCPU-minutes."]}}